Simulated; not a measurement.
{"formula": "NaFeO2", "space_group": "Pna2_1", "property": "relaxed structure and ground state", "method": {"name": "B3LYP", "program": "dft", "in_general": "The crystal is relaxed with density functional theory in a plane-wave PAW code, using B3LYP, a hybrid functional that was fitted to molecules, with a fifth of exact exchange, with spin. DFT starts from a learned potential's guess (PET-MAD or PET-OMat) where that lies near the starting structure, and from the starting structure too where the guess goes far. A few collinear magnetic orders are tried wherever a moment survives, and the relaxation keeps the starting symmetry unless such an order lowers it. All this is at 0 K, for perfectly ordered crystals, without zero-point energy, spin–orbit coupling, a Hubbard U or long-range dispersion forces. Here r²SCAN relaxes each crystal first and searches its magnetic orders. B3LYP then relaxes it again on a coarser k-mesh, and its energy is corrected to the usual mesh by the change that r²SCAN shows between the two. In HSE06, where we tested it, that leaves an error of about 2 meV per atom in an insulator, and up to 20 in a metal. Where both functionals give a crystal no moments and a gap of over 0.15 eV, and r²SCAN shows that the coarser mesh displaces its structure, that is corrected in the same way."}, "structure": {"cell": {"a": 5.744, "b": 7.087, "c": 5.45}, "sites": [["Na", "4a", 0.0804, 0.1227, 0], ["Fe", "4a", 0.0687, 0.6267, 0.0112], ["O", "4a", 0.0441, 0.5876, 0.3501], ["O", "4a", 0.1158, 0.1625, 0.4304]], "relaxed_in": "B3LYP", "starting_structure": "a measured one from the Crystallography Open Database", "before_relaxation": {"space_group": "Pna2_1", "cell": {"a": 5.672, "b": 7.136, "c": 5.377}, "sites": [["Na", "4a", 0.084, 0.151, 0], ["Fe", "4a", 0.062, 0.63, 0.011], ["O", "4a", 0.043, 0.584, 0.35], ["O", "4a", 0.12, 0.153, 0.438]]}}, "values": {"volume_Å3_per_atom": 13.87, "density_g_per_cm3": 3.32, "formation_energy_eV_per_atom": -1.935, "band_gap_eV": 4.56, "least_direct_gap_eV": 4.56, "magnetic_order": "antiferromagnetic", "net_spin_moment_μB_per_formula_unit": 0.0, "largest_atomic_spin_moment_μB": 3.67}, "measured": ["Measured at an unlisted temperature: a = 5.672 Å, b = 7.136 Å and c = 5.377 Å (Bertaut et al., Journal de physique, 1964; COD 1008191). The relaxed volume is 1.9% larger. In the measured cell, the relaxed fractional coordinates put every atom within 0.21 Å of its measured place."], "notes_on_the_results": {"notes": ["Relaxed NaFeO₂: space group Pna2_1, 16 atoms in the primitive cell, 13.87 Å³ per atom, 3.32 g/cm³", "Neighbours: Na has 4 O (2 at 2.32, 1 at 2.35 and 1 at 2.37 Å) [NaO₄ tetrahedron, angles 105 to 124°; 1 more O at 3.12 Å]. Fe has 4 O (2 at 1.87 and 2 at 1.88 Å) [FeO₄ tetrahedron]. O1 has 2 Fe at 1.87 Å (128° apart) and 2 Na at 2.32 Å. O2 has 2 Fe at 1.88 Å (126° apart) and 2 Na at 2.35 and 2.37 Å. The shortest Na–Fe distance is 3.31 Å, Fe–Fe 3.36 Å and Na–Na 3.36 Å.", "DFT ends in this structure both from the starting structure and from a learned potential's guess. Those two relaxations were in r²SCAN, from whose result B3LYP went on.", "Formation energy: −1.935 eV per atom, from bcc Na (space group Im-3m), ferromagnetic bcc Fe (space group Im-3m) and O₂ molecules.", "Magnetism: antiferromagnetic, with no net moment. Spins are opposed in all of the Fe–Fe pairs at 3.36 Å. The spins form alternating (010) layers, 1.8 Å apart. The moments within atomic spheres, whose radii are about 0.4 of each atom's shortest bond and so grow with it, are Fe ±3.67 μB. r²SCAN searched the magnetic orders from 14 collinear starts, and its best with opposed spins was then relaxed in B3LYP, as were parallel spins. In B3LYP it lies 318 meV per Fe below them. In r²SCAN itself, the best order with opposed spins lies 411 meV per Fe below parallel spins.", "r²SCAN had relaxed the crystal to 13.44 Å³ per atom.", "Band gap (B3LYP): 4.56 eV, direct, at the zone-boundary point k = (0.5, 0.5, 0.5). On this structure r²SCAN's gap is 2.68 eV, and direct. Here k is in the reciprocal axes of the conventional cell."]}, "run_times": {"this_calculation": ["r²SCAN single point, 17 runs: from 6 s (16 atoms, 36 k-points, light settings) to 16 s (16 atoms, 48 k-points, spin-polarised) on 4 vCPUs (AMD EPYC), summing to 3.3 min.", "r²SCAN single point, 7 runs (spin-polarised): from 6 s (32 atoms, 18 k-points, light settings) to 47 s (32 atoms, 16 k-points, light settings) on 16 vCPUs, summing to 2.1 min.", "r²SCAN relaxation, 3 runs (16 atoms, spin-polarised): from 9 s (36 k-points, 5 steps) to 19 s (48 k-points, 6 steps) on 16 vCPUs (AMD EPYC), summing to 38 s.", "B3LYP single point, 2 runs (16 atoms, 36 k-points, spin-polarised): 39 to 80 s each on 16 vCPUs (AMD EPYC).", "PBEsol+U single point, 2 runs (16 atoms, 18 k-points, spin-polarised): 5 to 6 s each on 4 vCPUs (AMD EPYC).", "B3LYP single point, 2 runs (16 atoms, 36 k-points, spin-polarised): 79 s to 2.0 min each on 16 vCPUs (AMD EPYC).", "B3LYP relaxation, 2 runs (16 atoms, 36 k-points, spin-polarised, 5 steps): 98 s to 1.8 min each on 16 vCPUs.", "r²SCAN single point with band energies, 2 runs (16 atoms, 200 k-points, spin-polarised): 92 s (bands at 30 k-points) and 2.6 min (bands at 101 k-points) on 16 vCPUs (Intel Xeon).", "B3LYP single point with band energies (16 atoms, 36 k-points, bands at 3 k-points, spin-polarised): 4.8 min on 16 vCPUs (Intel Xeon).", "Together these used 5.7 vCPU-hours."]}}